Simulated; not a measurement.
{"what": "The least recoil energy that knocks H off a surface, as in sputtering and in the ion step of plasma atomic layer etching", "surface": "Si(111), with one H on each top Si atom, then modified (added HF: 3 in the cell, or 2.6 per nm²)", "kick": "It's given to the H atom, along the outward normal.", "series": "Other records change the material, its ending, the modifier, its coverage, the kicked atoms or the angle.", "method": "Born–Oppenheimer molecular dynamics in plane-wave PAW DFT, with r²SCAN in VASP, a cutoff of 400 eV and no dipole correction. It has a shifted 2×2 mesh, Gaussian smearing of 0.08 eV, whose free energy it follows, and the PAW files F, H and Si.", "search": "The kicked atoms are given one common velocity, and the rest start still, at 0 K. Velocity Verlet moves them on VASP's forces, with no thermostat and a time step that keeps each move under about 0.1 Å. As bonds stretch, the electrons are solved again from spin-polarised starts, and a lower state is taken. A trial near the threshold then goes back to about where that state became the lower. The energy that it still gains is added to the outward motion of the kicked atoms and their ligands. A trial ends once the leading atom has turned back, or has come clear, with whatever it carries, by 2.5 Å more than the covalent radii's sum and at least 4 Å, or by 0.8 Å less once it's over the whole slab and pulled by under 0.2 eV/Å. One that does neither in 1.6 ps or 700 steps, or that nears the slab's next image, counts as not leaving. One that is clear counts as leaving if it has energy to spare. That is its kinetic energy along the normal, less the binding that remains and the numerical drift of the total energy, of which a hot molecule, or one with atoms that weren't kicked, is charged only its rise's share. The binding comes from the slab and the fragment calculated apart, each neutral and as it stands. Kicks are tried until one that takes it off and one that doesn't lie within 6%. That assumes that a stronger kick never does less, which can fail where the atom runs into others or can take them with it. Where that seemed likely, a weaker kick was tried too.", "limits": "This is one site and one direction, and counts only the first flight. What leaves is taken to be neutral, and the electrons stay in their lowest state that was found. Their total spin is free to change, which a real flight may be too quick for, and would then cost more. There are no vibrations, which would spread the threshold, and no spin–orbit coupling, which would lower it for a heavy open-shell atom. It isn't the ion energy at which sputtering begins, since an ion passes on only part of its energy, and that has to be turned outwards.", "check_against_measurements": "Three thresholds in r²SCAN were checked against electron-beam damage. A threshold's largest part is the energy to free an atom, which was checked by 24 elements' cohesive energies, without zero-point or spin–orbit terms. In r²SCAN those are a mean of 0.36 eV (6%) off, and the differences between elements 0.51 eV (25%), of which 94% have the right sign. The three thresholds meet the marks that were set beforehand, but those differences miss theirs, of 20%, so a comparison between elemental solids is rough. Its bonds to other elements weren't checked.", "slab": "F₃H₂₁Si₅₄, over 115 Å². The slab was cut from the bulk crystal, with 3 bilayers and an H-capped back. The lowest bilayer and its H are held. The modified layer is the lowest, in r²SCAN+rVV10 in our DFT code, of those that learned potentials proposed after 7,464 trial structures. A plasma leaves a layer that is less ordered, and often thicker. Its lattice is r²SCAN+rVV10's, from our DFT code. Its free atoms were relaxed in r²SCAN in VASP, to a largest force of 0.04 eV/Å.", "threshold_in_r²SCAN": {"eV": 3.78, "between_eV": [3.678, 3.88], "found": "as the middle of those two kicks, to within 2.7%", "the_H_leaves_just_above_it_as": "H", "ratio_to_the_frozen_removal_energy": 1.04}, "the_kicked_atoms": {"about": "In r²SCAN, before the kick. Bonds are judged by distance, up to 1.25 times the covalent radii's sum, but none is counted between a compound's cations, and only one for an H on a non-metal. Bader's charges scatter by about 0.1 e between like atoms, and divide a bond between the host's own atoms unreliably.", "kicked_mass_Da": 1.0, "depth_of_the_H_under_the_highest_atom_Å": 1.44, "bonds_to_the_rest_Å": {"H–Si": [1.49]}, "Bader_charges_e": {"the_kicked_H": -0.61, "mean_of_the_atoms_that_hold_it": {"Si": 1.31}}, "the_slab's_gap_on_these_k_points_eV": 1.56}, "frozen_removal_energy": {"about": "The energy to take the kicked atoms far away with every atom frozen, theirs and the slab's, as single points on the r²SCAN structure. The slab and the free atoms are each neutral, and each the lowest that a few starting spins led to. The other methods start from r²SCAN's electronic states, and only rVV10 has long-range dispersion. Nothing relaxes, so it's more than a desorption energy.", "eV": {"r²SCAN": 3.63, "r²SCAN+rVV10": 3.65, "PBEsol": 3.65, "RPBE": 3.48, "HSE06": 3.62}, "the_methods": "agree that it costs energy", "spread_eV": 0.17, "spread_%_of_r²SCAN's": 4.5, "moments_in_r²SCAN_μB": {"free H": 1, "the slab that is left": 1.0}}, "trials_in_r²SCAN": [{"kick_eV": 3.678, "outcome": "the H turned back", "after_fs": 54, "steps_calculated": 49, "highest_rise_Å": 2.32, "gained_by_changes_of_spin_state_eV": 0.01, "drift_of_the_total_energy_%_of_the_kick": 0.1}, {"kick_eV": 3.88, "outcome": "H leaves", "after_fs": 21, "steps_calculated": 30, "highest_rise_Å": 2.5, "kinetic_energy_along_the_normal_eV": 0.18, "binding_that_remains_eV": 0.07, "spare_eV": 0.11, "gained_by_changes_of_spin_state_eV": 0.01, "drift_of_the_total_energy_%_of_the_kick": 0.1}, {"kick_eV": 5.386, "outcome": "H leaves", "after_fs": 11, "steps_calculated": 32, "highest_rise_Å": 2.48, "kinetic_energy_along_the_normal_eV": 1.74, "binding_that_remains_eV": 0.07, "spare_eV": 1.67, "gained_by_changes_of_spin_state_eV": 0.02, "drift_of_the_total_energy_%_of_the_kick": 0.1}], "the_slowest_flight_that_left": {"about": "In r²SCAN, after the kick of 3.88 eV. The rise, the kinetic energy and the pull are along the normal, for the centre of mass of the kicked atoms with any ligands that hung on them, less any that have broken away. Their moment is that within the PAW spheres, which hold only part of it.", "columns": ["fs", "rise_Å", "kinetic_energy_eV", "the_cell's_potential_energy_eV", "pull_back_eV_per_Å", "moment_μB"], "rows": [[2.07, 0.53, 2.82, 1.06, 2.9, 0.0], [4.73, 1.05, 1.36, 2.46, 2.52, 0.0], [8.63, 1.56, 0.59, 3.18, 0.91, 0.32], [14.07, 2.04, 0.29, 3.47, 0.39, 0.36]], "hardest_pull_eV_per_Å": 2.93, "at_a_rise_of_Å": 0.62, "as_H_comes_clear": {"angle_from_the_normal_deg": 33, "kinetic_energy_of_its_sideways_motion_eV": 0.07, "kinetic_energy_of_the_slab_eV": 0.04, "largest_move_of_an_atom_of_the_slab_Å": 0.12}}, "least_energy_of_a_particle_that_could_give_the_kick": {"about": "By the kinematics of one elastic head-on collision, from the r²SCAN threshold. They hold only for one direct hit from behind the atom, as by an electron that has crossed a thin foil, and aren't thresholds for a plasma's ions.", "an_ion_eV": {"He": 5.88, "Ne": 20.9, "Ar": 39.4, "Kr": 80.4, "Xe": 125.0}, "an_electron_keV": 1.73}, "tests_of_the_method": {"The frozen removal energy in r²SCAN on a Γ-centred 3×3 mesh": {"eV": 3.63, "difference_eV": 0.0, "difference_%": 0.0}, "The whole search in PBEsol, on the slab relaxed in it at the same lattice": {"eV": 3.77, "difference_eV": -0.01, "difference_%": -0.2, "between_eV": [3.671, 3.873], "note": "The kicks that were tried don't resolve this difference."}, "The whole search in RPBE, on the slab relaxed in it at the same lattice": {"eV": 3.58, "difference_eV": -0.2, "difference_%": -5.4, "between_eV": [3.48, 3.671]}}, "structure": {"about": "In Å, with atoms counted from 0.", "cell": [[11.531, 0.0, 0.0], [-5.766, 9.986, 0.0], [0.0, 0.0, 25.6]], "symbols": ["Si", "Si", "Si", "Si", "Si", "Si", "Si", "Si", "Si", "Si", "Si", "Si", "Si", "Si", "Si", "Si", "Si", "Si", "H", "H", "H", "H", "H", "H", "H", "H", "H", "Si", "Si", "Si", "Si", "Si", "Si", "Si", "Si", "Si", "Si", "Si", "Si", "Si", "Si", "Si", "Si", "Si", "Si", "Si", "Si", "Si", "Si", "Si", "Si", "Si", "Si", "H", "H", "H", "H", "F", "F", "H", "F", "Si", "Si", "Si", "Si", "Si", "Si", "Si", "Si", "Si", "Si", "H", "H", "H", "H", "H", "H", "H"], "positions": [[1.922, 7.767, 3.496], [5.766, 1.11, 3.496], [3.844, 4.438, 3.496], [5.766, 7.767, 3.496], [9.609, 1.11, 3.496], [7.687, 4.438, 3.496], [-1.922, 7.767, 3.496], [1.922, 1.11, 3.496], [0.0, 4.438, 3.496], [0.0, 6.658, 4.28], [3.844, 0.0, 4.28], [1.922, 3.329, 4.28], [3.844, 6.658, 4.28], [7.687, 0.0, 4.28], [5.766, 3.329, 4.28], [-3.844, 6.658, 4.28], [0.0, 0.0, 4.28], [-1.922, 3.329, 4.28], [1.922, 7.767, 2.0], [5.766, 1.11, 2.0], [3.844, 4.438, 2.0], [5.766, 7.767, 2.0], [9.609, 1.11, 2.0], [7.687, 4.438, 2.0], [-1.922, 7.767, 2.0], [1.922, 1.11, 2.0], [0.0, 4.438, 2.0], [3.836, 6.654, 6.63], [7.684, -0.002, 6.636], [5.762, 3.327, 6.638], [-3.844, 6.653, 6.624], [-5.769, 9.987, 6.623], [-1.921, 3.328, 6.64], [-0.002, 6.654, 6.631], [3.863, 0.011, 6.608], [1.919, 3.328, 6.631], [1.918, 5.544, 7.425], [-0.009, 8.87, 7.421], [3.834, 2.213, 7.424], [5.763, 5.554, 7.415], [3.847, 8.872, 7.414], [7.686, 2.217, 7.426], [-1.927, 5.555, 7.422], [-3.821, 8.889, 7.341], [0.006, 2.209, 7.422], [5.753, 5.512, 9.765], [3.81, 8.883, 9.764], [7.68, 2.215, 9.778], [-5.952, 7.657, 10.658], [-0.012, 8.881, 9.772], [3.841, 2.206, 9.774], [5.76, 1.105, 10.55], [5.404, 7.562, 12.972], [-2.86, 8.303, 11.182], [5.76, 1.104, 12.043], [-3.755, 8.928, 8.828], [-4.686, 8.381, 10.466], [-4.902, 6.786, 13.622], [5.409, 9.013, 13.619], [7.682, 9.999, 11.152], [4.091, 6.838, 13.492], [-1.938, 5.545, 9.772], [-0.011, 2.206, 9.772], [1.905, 5.538, 9.778], [3.839, 4.418, 10.514], [1.904, 7.773, 10.512], [7.683, 4.432, 10.55], [9.602, 1.107, 10.55], [-0.032, 4.419, 10.507], [-1.612, 7.581, 10.87], [1.913, 1.46, 10.865], [-0.985, 7.223, 12.174], [3.864, 4.407, 12.005], [9.602, 1.099, 12.042], [7.675, 4.433, 12.041], [1.917, 2.16, 12.18], [-0.044, 4.411, 11.999], [1.904, 7.803, 12.003]], "held_atoms": [0, 1, 2, 3, 4, 5, 6, 7, 8, 9, 10, 11, 12, 13, 14, 15, 16, 17, 18, 19, 20, 21, 22, 23, 24, 25, 26], "kicked_atoms": [75], "direction_of_the_kick": [0, 0, 1], "moves_of_over_0.2_Å_by_the_end_of_the_trial_at_3.88_eV": {"H 75": [0.0, -0.69, 2.5]}}, "run_times": ["r²SCAN relaxation in VASP (78 atoms): 417 s on 32 vCPUs (AMD EPYC).", "single point in VASP (r²SCAN), 6 runs (77 to 78 atoms): 92 to 617 s each on 32 vCPUs (AMD EPYC, Intel Xeon).", "single points of a free atom or molecule in VASP, in several spin states (r²SCAN) (1 atoms): 19 s on 16 vCPUs (Intel Xeon).", "a leg of a r²SCAN trajectory in VASP, 3 runs (78 atoms): 1,599 to 4,202 s each on 32 vCPUs (AMD EPYC, Intel Xeon).", "PBEsol relaxation in VASP (78 atoms): 246 s on 32 vCPUs (AMD EPYC).", "a leg of a PBEsol trajectory in VASP, 2 runs (78 atoms): 1,141 to 1,647 s each on 32 vCPUs (AMD EPYC, Intel Xeon).", "single point in VASP (PBEsol) (77 atoms): 138 s on 32 vCPUs (AMD EPYC).", "single points of a free atom or molecule in VASP, in several spin states (PBEsol) (1 atoms): 11 s on 16 vCPUs (Intel Xeon).", "RPBE relaxation in VASP (78 atoms): 256 s on 32 vCPUs (AMD EPYC).", "a leg of a RPBE trajectory in VASP, 3 runs (78 atoms): 1,529 to 1,834 s each on 32 vCPUs (AMD EPYC, Intel Xeon).", "single point in VASP (RPBE), 2 runs (77 atoms): 133 to 149 s each on 32 vCPUs (AMD EPYC, Intel Xeon).", "single points of a free atom or molecule in VASP, in several spin states (RPBE) (1 atoms): 9 s on 16 vCPUs (Intel Xeon).", "single points in VASP (r²SCAN, r²SCAN+rVV10, PBEsol, RPBE), 2 runs (77 to 78 atoms): 142 to 257 s each on 32 vCPUs (AMD EPYC).", "single points of a free atom or molecule in VASP, in several spin states (r²SCAN, r²SCAN+rVV10, PBEsol, RPBE) (1 atoms): 44 s on 16 vCPUs (Intel Xeon).", "r²SCAN single point in VASP, with Bader's charges by critic2 (78 atoms): 123 s on 32 vCPUs (Intel Xeon).", "single points in VASP (r²SCAN, HSE06), 2 runs (77 to 78 atoms): 759 to 1,602 s each on 32 vCPUs (Intel Xeon).", "single points of a free atom or molecule in VASP, in several spin states (r²SCAN, HSE06) (1 atoms): 64 s on 16 vCPUs (AMD EPYC)."]}